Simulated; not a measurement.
{"formula": "Zr3Ru3Ge2Si", "space_group": "P-62m", "property": "relaxed structure and formation energy", "method": {"name": "r²SCAN", "program": "dft", "known_error": "On alloys and other crystals with few anions or none in our tests, it missed measured formation enthalpies by 0.05 eV per atom and volumes by 1.5% on average. Its competing phases and elements may have used one too. Put on one zero, their energies agreed within 0.13 meV per atom in nine of ten, but about one magnetic run in fifty ended in another state."}, "notes": ["A learned potential took the relaxation's first steps, and DFT finished it. No distortion of lower symmetry was looked for, except any that an order of spins or orbitals brings, so the crystal may be unstable against one.", "The hull is built from a list of measured and predicted phases of these elements, in the same method. Most of those were relaxed by a learned potential and then loosely by DFT, which in a few left the potential's cell as it was.", "In our tests the cohesive energies of 22 transition metals missed by 0.4 eV per atom on average, and a compound carries its elements' errors in proportion.", "The states at the Fermi level are averaged over about 0.1 eV.", "Our list of phases has no other structure of this formula, so none was compared."], "values": {"formation_energy_eV_per_atom": -0.929, "energy_above_hull_meV_per_atom": 0, "cohesive_energy_eV_per_atom": 6.31, "band_gap_eV": 0.0, "states_at_fermi_level_per_eV_per_atom": 0.42, "unenhanced_sommerfeld_coefficient_mJ_per_K2_per_mol_of_atoms": 1.0, "density_g_per_cm3": 8.52, "volume_Å3_per_atom": 16.25, "magnetic_order": "none", "dimensions_of_bonding": 3, "is_polar": false, "nearest_neighbours_Å": {"Ru–Si": 2.46, "Ru–Ge": 2.63, "Zr–Ge": 2.75}, "neighbours": {"Zr": "4 Ge at 2.75 Å, 1 Si at 2.77 Å, 6 Ru (2 at 3.01 and 4 at 3.04 Å) and 4 Zr at 3.55 Å", "Ru": "2 Si at 2.46 Å, 2 Ge at 2.63 Å, 2 Ru at 2.81 Å and 6 Zr (2 at 3.01 and 4 at 3.04 Å)", "Ge": "3 Ru at 2.63 Å and 6 Zr at 2.75 Å", "Si": "6 Ru at 2.46 Å and 3 Zr at 2.77 Å"}, "shortest_distances_of_other_pairs_Å": {"Ge–Ge": 3.68, "Si–Si": 3.68}, "lowest_mixture_of_other_formulas": [{"formula": "ZrRuGe", "space_group": "Ima2", "share_of_atoms": 0.667, "formation_energy_eV_per_atom": -0.854, "structure_is_from": "the Materials Project"}, {"formula": "ZrRuSi", "space_group": "Ima2", "share_of_atoms": 0.333, "formation_energy_eV_per_atom": -0.999, "structure_is_by_analogy": true}], "energy_above_that_mixture_meV_per_atom": -27}, "structure": {"cell": {"a": 6.771, "c": 3.684}, "sites": [["Zr", "3f", 0.4094, 0, 0], ["Ru", "3g", 0.7601, 0, 0.5], ["Ge", "2d", "1/3", "2/3", 0.5], ["Si", "1a", 0, 0, 0]], "relaxed_in": "r²SCAN", "before_relaxation": {"source": "a guess, made by putting other elements into another crystal's structure, and relaxing or resizing it with learned potentials", "space_group": "P-62m", "cell": {"a": 6.794, "c": 3.66}, "sites": [["Zr", "3f", 0.406, 0, 0], ["Ru", "3g", 0.7614, 0, 0.5], ["Ge", "2d", "1/3", "2/3", 0.5], ["Si", "1a", 0, 0, 0]]}}, "notes_on_the_results": {"notes": ["The formation energy is relative to ω-Zr (lower in r²SCAN than its usual form), hcp Ru, diamond Ge and diamond Si.", "The ZrRuSi in the mixture lies 10 meV per atom below a measured form, which is in space group P-62m (COD 1527597).", "The relaxed crystal is itself among the listed phases, one built by analogy with a form of Sc₃Ru₃Ge₂Si.", "No lower state came from starting with parallel or opposed spins."]}, "run_times": {"relaxation_and_ground_state": ["The learned potential PET-MAD, first guess at the structure, which DFT may not use (9 atoms): 11 s on 4 vCPUs (AMD EPYC).", "r²SCAN single point, 9 runs: from 8 s (9 atoms, 360 k-points, light settings) to 49 s (18 atoms, 135 k-points, spin-polarised, light settings) on 4 vCPUs (AMD EPYC), summing to 3.3 min.", "r²SCAN single point, 3 runs (18 atoms, 180 k-points, spin-polarised, light settings): 29 to 46 s each on 16 vCPUs (AMD EPYC), summing to 1.9 min.", "r²SCAN relaxation (9 atoms, 360 k-points, 5 steps): 25 s on 4 vCPUs (AMD EPYC).", "r²SCAN relaxation (9 atoms, 896 k-points, 5 steps): 17 s on 16 vCPUs (AMD EPYC).", "r²SCAN single point with band energies (9 atoms, 396 k-points, bands at 148 k-points): 13 s on 16 vCPUs (AMD EPYC).", "Together these used 54 vCPU-minutes."]}}